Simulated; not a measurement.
{"formula": "Cd2As3At", "space_group": "C2/c", "property": "electric field gradients and quadrupole couplings", "method": {"name": "r²SCAN+rVV10", "program": "dft", "known_error": "In our tests on 74 crystals, 83 quadrupole couplings of various elements lay typically 10% from the measured ones, and within 25% four times in five, though small ones can be far off."}, "notes": ["The gradients are for atoms at rest. Vzz is the tensor's principal value of largest size. A coupling is the size of eQVzz/h, for the isotope's tabulated quadrupole moment Q (Stone, IAEA, INDC(NDS)-0833, 2021). A site's number counts its element's sites in the structure's order.", "Spin–orbit coupling is left out, which can move the gradients at and beside At. In our tests it moved some heavy elements' by next to nothing, and Bi's in Bi₂Se₃ by over half.", "We haven't compared a gradient at At with measurement, so the known error doesn't cover it.", "The remaining notes are on the crystal's structure and ground state.", "Nearly all the compounds of At from which the hull is built are copies of like elements' compounds, so a missing competing phase is likelier than usual.", "Spin–orbit coupling, left out unless a result names it, is strong in At. In our r²SCAN tests it raised four astatides' formation energies by 0.2 eV per At atom, lowered KAtF₄'s by as much, and narrowed the astatides' gaps by up to 0.9 eV."], "caution": "The crystal's structure or ground state is in some doubt; see the notes after the results.", "structure": {"cell": {"a": 8.525, "b": 9.71, "c": 7.974, "beta": 100.69}, "sites": [["Cd", "8f", 0.2472, 0.1427, 0.2919], ["As", "4e", 0, 0.7906, 0.25], ["As", "8f", 0.1232, 0.0478, 0.97], ["At", "4e", 0, 0.3764, 0.25]], "relaxed_in": "r²SCAN+rVV10", "starting_structure": "a guess, made by putting other elements into another crystal's structure, with its cell estimated from like compounds, by learned potentials and a fit to DFT's volumes"}, "values": {"sites": {"Cd": {"Vzz_1e21_V_per_m2": -13.3, "asymmetry": 0.7}, "As1": {"Vzz_1e21_V_per_m2": -18.3, "asymmetry": 0.69, "Vzz_axis": "at 89° to its shortest bond (to As)", "isotope": "75As", "quadrupole_coupling_size_MHz": 137, "highest_NQR_line_MHz": 73.9}, "As2": {"Vzz_1e21_V_per_m2": -19.3, "asymmetry": 0.56, "Vzz_axis": "at 85° to its shortest bond (to As)", "isotope": "75As", "quadrupole_coupling_size_MHz": 145, "highest_NQR_line_MHz": 76.2}, "At": {"Vzz_1e21_V_per_m2": -46.6, "asymmetry": 0.17}}}, "ground_state": {"method": "r²SCAN+rVV10", "program": "dft", "energy_above_hull_meV_per_atom": 0, "magnetic_order": "none"}, "notes_on_the_results": {"notes": ["By Löwdin's projections, As1's p orbital along the axis of Vzz holds 1.55 electrons, and the two across it 1.08 each on average; As2's p orbital along the axis of Vzz holds 1.56 electrons, and the two across it 1.06 each on average. These counts move charge from anions to cations, so they compare only between sites with like neighbours, and to about 0.03 electron. In our tests such counts followed large changes of a gradient, but not always those of about 10%.", "The remaining notes are on the crystal's structure and ground state.", "At its size, the gap in r²SCAN+rVV10 is typically 20 to 40% too narrow, by our tests, and can be under half the real one."]}, "run_times": {"this_property": ["r²SCAN+rVV10 single point with electric field gradients (12 atoms, 147 k-points): 23 s on 16 vCPUs (Intel Xeon).", "r²SCAN+rVV10 single point (12 atoms, 147 k-points): 24 s on 16 vCPUs (Intel Xeon).", "Together these used 13 vCPU-minutes."]}}